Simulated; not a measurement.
{"formula": "Pd3Tl2Se2", "space_group": "R-3m", "property": "orbital make-up of the electronic states", "method": {"name": "r²SCAN, with Löwdin's projections of the states", "program": "our DFT code", "known_error": "In our tests on 61 crystals, our DFT code and VASP agreed within 0.05 eV on a centre and 1 point on a share nine times in ten, but another choice of orbitals often changes a share by 10 to 60% of itself, and typically moves a centre by 0.1 eV, or by 0.3 for an early metal's d and 0.7 for a metal's p."}, "notes": ["Our DFT code projects the states on free atoms' orbitals, made orthogonal by Löwdin's method, and our own script averages over energy, so counts and shares are approximate.", "A shell's centre is the mean energy of the middle 80% of its filled states, over all its element's atoms, and its marks are the means around their 10% and 90% points. Its count includes its share of the bonds, so a formally empty shell has one too.", "Energies are from the Fermi level, and states are counted down to −12 eV, or −17 for Tl 6s, Tl 6p and Se 4p. A shell may have gaps between its marks, so its centre is a mean and needn't be a level. Weight in a distant band can pull a mark far out, and the centre too.", "Densities of states are of both spins, and are converged to about 5%, except beside narrow peaks and in dips. Those at the Fermi level are averaged over about 0.1 eV, so beside a steep edge they take in its tail.", "The rest of the states lies in shells that aren't named, such as most elements' outer s, or in no orbital, as between the atoms. Most metals' empty p shells aren't projected on, so their neighbours' counts and shares take in part of that weight.", "These states are calculated without spin–orbit coupling, which would split Se 4p and Tl 6p."], "structure": {"cell": {"a": 5.844, "c": 15.101}, "sites": [["Pd", "9d", 0.5, 0, 0.5], ["Tl", "3a", 0, 0, 0], ["Tl", "3b", 0, 0, 0.5], ["Se", "6c", 0, 0, 0.2854]], "relaxed_in": "r²SCAN", "starting_structure": "a calculated one from the Materials Project"}, "values": {"filled_shells": {"Pd 4d": {"electrons_per_atom": 9.2, "centre_eV": -2.91, "lower_mark_eV": -4.8, "upper_mark_eV": -1.3}, "Tl 6s": {"electrons_per_atom": 1.6, "centre_eV": -5.75, "lower_mark_eV": -7.4, "upper_mark_eV": -0.8}, "Tl 6p": {"electrons_per_atom": 1.4, "centre_eV": null, "lower_mark_eV": null, "upper_mark_eV": -0.8}, "Se 4p": {"electrons_per_atom": 4.3, "centre_eV": -3.36, "lower_mark_eV": -6.0, "upper_mark_eV": -0.9}}, "states_at_the_fermi_level_per_eV_per_atom": 0.5, "mean_states_per_eV_per_atom_in_ranges_from_the_fermi_level": {"−1.5 to 0 eV": 0.59, "−0.3 to 0 eV": 0.51, "0 to 0.3 eV": 0.58, "0 to 1.5 eV": 0.26}, "shares_at_the_fermi_level_percent": {"Pd 4d": 41, "Se 4p": 31, "Tl 6s": 14, "Tl 6p": 9, "the rest": 5}, "states_at_the_fermi_level_per_eV_per_atom_of_its_element": {"Pd 4d": 0.48, "Tl 6s": 0.25, "Tl 6p": 0.16, "Se 4p": 0.55}}, "ground_state": {"method": "r²SCAN", "program": "our DFT code", "energy_above_hull_meV_per_atom": 0, "magnetic_order": "none"}, "notes_on_the_results": {"notes": ["Part of Tl 6p lies far down, among the s bands, which pull its lower mark down to −9.4 eV, and can pull its centre too, which comes out at −3.35 eV, so neither is given as a value.", "Within 1.5 eV of the Fermi level the density of states, per eV and atom and averaged over about 0.1 eV, is highest (0.97) at −1.40 eV. Within 1.5 eV of the Fermi level it is lowest (0.064) at +0.75 eV."]}, "run_times": {"this_property": ["Our DFT code, r²SCAN single point with density of states (7 atoms, 8×8×8 k-mesh, 14×14×14 k-mesh for the density of states): 15 s on 16 vCPUs (AMD EPYC)."]}}